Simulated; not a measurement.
{"step": "HCOOH* → COOH* + H*", "covered_by": "CH3*, 6 in the cell, or 5.9 a nm²", "face": "Ru(0001)", "about": "Part of a network of reactions for the thermal atomic layer deposition of Ru on itself. The slab was cut from the crystal at rev-vdW-DF2's lattice (a = 2.711, c = 4.276 Å), and is 6.4 Å thick, with its lowest 50% of atoms held. In rev-vdW-DF2's tests of this slab with Cl, CO and an adatom, a finer k-mesh than the energies' moved an energy of adsorption by up to 0.01 eV (0.5%), a wider cell (where the site was the same) by 0.01 eV (0.6%), and more held layers by 0.07 eV (3.3%), where the percentages are of those energies' mean size.", "method": "Plane-wave PAW DFT in our DFT code. rev-vdW-DF2 made the structures and vibrations, from starts that learned potentials proposed, and r²SCAN+rVV10, optB88-vdW and RPBE are single points on those structures. optB88-vdW is close kin to rev-vdW-DF2, so their agreement shows little. RPBE has no dispersion, so it binds large fragments too weakly, to the slab and to each other. A star marks what is adsorbed. Energies are electronic, with no zero-point energy unless they say so. PET-MAD ran with D3 dispersion. The slab is Ru64, with its lowest 32 atoms held, in a cell of 1.02 nm² by 22.5 Å, with a dipole correction. Its k-mesh is 2×2 shifted for structures and 3×3 shifted for energies, which are extrapolated from a Gaussian smearing of 0.2 eV. Each energy had a search for lower electronic states. rev-vdW-DF2's also tested for a magnet, and the other methods have spin only where it found one. In a bond or a structure the slab's atoms are marked (s) and the layer's (l), and z is from the slab's highest atom under the layer alone. Atoms count as bonded within 1.22 times the sum of their covalent radii plus 0.1 Å, and hollows of different stacking aren't told apart. Wavenumbers are with the slab held still, so by the reduced mass the stretch of a bond to one of its atoms is too low, by up to about half where that atom is much the lighter. The layer is held still too, so the stretch of a heavy atom's bond to one of its light atoms can be several times too low. The layer's copies are spectators, and whatever the equation names is added to them. Every structure has that same count, which stay whole on the slab but are arranged anew, and its energy is taken against the layer alone, as its own search arranged it, which needn't be the lowest way. What is added can squeeze the spectators into the rest of a small cell, which can cost more than on a wide face at this coverage. Only a metal atom that is added, bare or in a complex, may bond to spectators, and not if one of its ligands is their like. Any other bond to one counts as another species, and so as another step. Whether such a layer would form, or last at a process's temperature, isn't tested here. Each reactant and product is at its lowest found, in a cell of its own with the whole layer.", "the_layer_alone_in_rev-vdW-DF2": {"copies_by_their_bonds": {"C to 3 Ru": 4, "C to 2 Ru": 2}}, "search": "The learned potential PET-MAD began 18 scans and 40 guesses with the bonds half made, tried tops in 64 further arrangements of the spectators, and refined the lowest. DFT tried 3 of its lowest paths, and a lower one may exist. Moves between sites, of the spectators too, are taken to be faster than the step.", "known_errors": ["Against 15 barriers of small molecules on Ru, Rh, Ir and NiAl, derived from measurements (three are those of functionals that match molecular beams, one of them RPBE), the mean absolute error was 0.41 eV (46% of the mean size) in rev-vdW-DF2, 0.50 (55%) in r²SCAN+rVV10, 0.35 (39%) in optB88-vdW and 0.16 (18%) in RPBE. On average rev-vdW-DF2 put the 7 from the gas 0.56 eV (77%) too low, the 5 splittings on the surface 0.29 eV (31%) too low and the 3 recombinations 0.28 eV (22%) too high. In rev-vdW-DF2, 29 differences between them of over 0.2 eV (0.87 on average) were 58% off, and 86% had the right sign. So rev-vdW-DF2 missed our pass mark (0.2 eV and 25%, with differences under 50% off and 85% right in sign). RPBE met it. Trends between faces are barely tested. No measured case had a halogen, a precursor or a large ligand, or was on Mo or a silicide.", "That check is of clean faces. Among spectators only two values were checked, water's binding among O on Ru and CO's barrier to burning among O on Rh (with 0.44 of a layer, against the measured 0.5), and the mean absolute error was 0.18 eV (20% of the mean size) in rev-vdW-DF2, 0.33 (37%) in r²SCAN+rVV10, 0.18 (21%) in optB88-vdW and 0.27 (30%) in RPBE. These are too few for a pass.", "A lower arrangement may exist. A fragment that is no step's reactant has seldom had such a start.", "Of 161 random states and tops on covered faces, a search twice as long from another seed found one lower by over 0.1 eV for 29 (18%), by 1.12 eV at most, and only a higher one for 25. It found one for 1 of the 2 that had none.", "In 14 random cases with no spin in the narrower cells, VASP's r²SCAN+rVV10 gave the saddles' heights over their two ends within 0.008 eV of this program's on average (1.0% of their mean size), and 0.04 eV at worst."], "outcome": "The top is a saddle that was converged on DFT's forces, with a negative curvature along its mode. DFT relaxations from its two sides gave the structures before and after it. Those could stop at 0.05 eV/Å, so either may be a shelf and no true minimum.", "top_above_the_reactants_eV": {"covered": {"rev-vdW-DF2": 0.41, "r²SCAN+rVV10": 0.26, "optB88-vdW": 0.48, "RPBE": 0.73, "range": "0.47 eV, 100% of their mean size (0.22 eV without RPBE)"}, "clean": {"rev-vdW-DF2": 0.22, "r²SCAN+rVV10": 0.06, "optB88-vdW": 0.34, "RPBE": 0.55}}, "top_above_the_free_molecule_eV": {"covered": {"rev-vdW-DF2": -0.29, "r²SCAN+rVV10": -0.55, "optB88-vdW": -0.39, "RPBE": 0.76, "range": "1.31 eV, 263% of their mean size (0.26 eV without RPBE)", "signs": "differ, but only by RPBE's"}, "clean": {"rev-vdW-DF2": -0.62, "r²SCAN+rVV10": -0.96, "optB88-vdW": -0.52, "RPBE": 0.36}}, "top_above_the_products_eV": {"covered": {"rev-vdW-DF2": 1.24, "r²SCAN+rVV10": 1.15, "optB88-vdW": 1.28, "RPBE": 1.45, "range": "0.30 eV, 23% of their mean size (0.13 eV without RPBE)"}, "clean": {"rev-vdW-DF2": 0.96, "r²SCAN+rVV10": 0.91, "optB88-vdW": 0.98, "RPBE": 1.09}}, "reaction_energy_eV": {"covered": {"rev-vdW-DF2": -0.82, "r²SCAN+rVV10": -0.89, "optB88-vdW": -0.8, "RPBE": -0.72, "range": "0.17 eV, 21% of their mean size (0.09 eV without RPBE)", "signs": "agree"}, "clean": {"rev-vdW-DF2": -0.73, "r²SCAN+rVV10": -0.86, "optB88-vdW": -0.64, "RPBE": -0.55}}, "rise_of_the_top_from_the_clean_face_eV": {"rev-vdW-DF2": 0.33, "r²SCAN+rVV10": 0.41, "optB88-vdW": 0.13, "RPBE": 0.4, "range": "0.28 eV, 88% of their mean size (0.28 eV without RPBE)", "signs": "agree"}, "rates": {"about": "By transition-state theory, at kT/h over the highest in free energy of the top and the two sides, with no tunnelling, diffusion or count of equivalent paths. Where two fragments meet, a constant is per site, and is to be multiplied by both coverages. The adsorbate's atoms vibrate harmonically on a rigid slab, with imaginary modes and those under 50 cm⁻¹ raised to that, which understates the entropy of what is loosely bound. They leave out the layer's own vibrations and the entropy of its arrangements.", "°C": [200, 300, 400], "forward": {"rev-vdW-DF2_zero_point_change_to_the_top_eV": -0.11, "rev-vdW-DF2_prefactor_over_the_top_at_300_°C_per_s": "1.5e+12", "log10_rate_constant_per_s": {"rev-vdW-DF2": [8.9, 9.5, 9.9], "r²SCAN+rVV10": [10.5, 10.8, 11.1], "optB88-vdW": [8.2, 8.9, 9.4], "RPBE": [5.5, 6.7, 7.6], "range": [5.0, 4.1, 3.5], "range_without_RPBE": [2.3, 1.9, 1.7]}}, "backward": {"rev-vdW-DF2_zero_point_change_to_the_top_eV": -0.02, "rev-vdW-DF2_prefactor_over_the_top_at_300_°C_per_s": "4.4e+12", "log10_rate_constant_per_s": {"rev-vdW-DF2": [-0.3, 2.0, 3.6], "r²SCAN+rVV10": [0.6, 2.7, 4.2], "optB88-vdW": [-0.8, 1.6, 3.3], "RPBE": [-2.6, 0.1, 2.0], "range": [3.2, 2.6, 2.2], "range_without_RPBE": [1.4, 1.1, 0.9]}}, "from_the_gas": {"about": "Of an ideal gas that is trapped at every collision, and then either leaves or takes this step, on 15 sites a nm². It assumes a free way to where the path begins, which may be a ready hole in the layer, so the real chance may be orders of magnitude lower.", "collisions_per_site_and_s_at_10_Pa": [12000.0, 11000.0, 10000.0], "log10_chance_per_collision_if_the_way_in_is_free": {"rev-vdW-DF2": [-0.8, -1.4, -1.8], "r²SCAN+rVV10": [0.0, -0.1, -0.2], "optB88-vdW": [-0.2, -0.6, -1.0], "RPBE": [-11.9, -10.6, -9.6], "range": [11.9, 10.5, 9.4], "range_without_RPBE": [0.8, 1.3, 1.6]}}}, "in_rev-vdW-DF2": {"apart": {"HCOOH*": "O to 1 Ru", "H*": "H to 3 Ru", "COOH*": "O to 1 Ru; C to 1 Ru"}, "along_the_path": {"before": {"eV_against_the_top_on_the_structures_mesh": 0.0, "parting_C2–H3_Å": 1.24, "bonded": "O to 1 Ru (×2); C to 3 Ru; H to 1 Ru"}, "top": {"eV_against_the_top_on_the_structures_mesh": 0.0, "parting_C2–H3_Å": 1.34, "bonded": "O to 1 Ru (×2); C to 3 Ru; H to 1 Ru"}, "after": {"eV_against_the_top_on_the_structures_mesh": -0.62, "parting_C2–H3_Å": 2.59, "bonded": "O to 1 Ru; C to 3 Ru; H to 3 Ru"}}, "at_the_top": {"bonds_to_the_slab_Å": {"O1–Ru(s)": [2.18], "C2–Ru(s)": [2.08, 2.34, 2.5], "H3–Ru(s)": [1.76], "O4–Ru(s)": [2.33]}, "own_bonds_Å": {"O1–C2": 1.28, "C2–H3": 1.34, "C2–O4": 1.43, "O4–H5": 0.98}, "bader_charge_e": -0.59, "bader_charges_e": {"O1": -1.1, "C2": 0.98, "H3": -0.02, "O4": -1.02, "H5": 0.57}, "work_function_eV": {"the_layer_alone": 3.84, "with_it": 4.11}, "wavenumbers_cm-1": "213i 125 166 217 243 323 540 612 775 807 853 1150 1336 1669 3501", "to_the_nearest_spectators_Å": ["O1–H(l) 2.41", "O1–H(l) 2.60", "H5–H(l) 2.62"], "structure_Å": "O1 0.00 0.00 2.09; C2 1.04 0.59 1.64; H3 2.20 -0.07 1.81; O4 1.26 1.89 2.20; H5 0.48 2.06 2.78; Ru(s) -0.50 0.04 -0.03; Ru(s) 2.26 0.03 0.05; Ru(s) 0.90 2.44 -0.04; H(l) -2.29 -0.60 2.54; H(l) 0.47 -2.56 2.09; H(l) -1.94 2.85 2.13"}}, "doubts": ["The barrier to getting through the layer from the gas has no estimate here, and may be what limits this step."], "run_times": ["a search for a fragment's layers with the learned potential PET-MAD (120 atoms): 2,572 s on 16 vCPUs (AMD EPYC).", "anneals by molecular dynamics, and relaxations with a learned potential, and not DFT (88 atoms): 100 s on one shared H100.", "relaxations with a learned potential, and not DFT (88 atoms): 2 s on one shared H100.", "rev-vdW-DF2 relaxation of a slab in our DFT code, 4 runs (88 atoms): 51 to 123 s each on 16 vCPUs (AMD EPYC).", "rev-vdW-DF2 single point on a slab in our DFT code, with a search for lower electronic states, 3 runs (88 to 93 atoms): 33 to 300 s each on 16 vCPUs (AMD EPYC).", "a search for a fragment's poses with the learned potential PET-MAD (69 atoms): 489 s on 16 vCPUs (AMD EPYC).", "a search for a step's saddles with the learned potential PET-MAD, 2 runs (69 to 93 atoms): 1,290 to 2,082 s each on 16 vCPUs (AMD EPYC).", "a search for a fragment's poses among spectators with the learned potential PET-MAD (93 atoms): 422 s on 16 vCPUs (AMD EPYC).", "rev-vdW-DF2 search for a saddle and its ends in our DFT code, with the learned potential PET-MAD choosing the steps (93 atoms): 596 s on 16 vCPUs (AMD EPYC).", "r²SCAN+rVV10 single point on a slab in our DFT code, with a search for lower electronic states, 2 runs (88 to 93 atoms): 124 to 163 s each on 16 vCPUs (AMD EPYC).", "optB88-vdW single point on a slab in our DFT code, with a search for lower electronic states, 2 runs (88 to 93 atoms): 43 to 75 s each on 16 vCPUs (AMD EPYC).", "RPBE single point on a slab in our DFT code, with a search for lower electronic states, 2 runs (88 to 93 atoms): 45 to 107 s each on 16 vCPUs (AMD EPYC, Intel Xeon).", "rev-vdW-DF2 force constants of an adsorbate by finite differences in our DFT code (93 atoms): 793 s on 16 vCPUs (Intel Xeon)."]}